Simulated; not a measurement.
{"formula": "CsSnMoF6", "space_group": "Imma", "property": "magnetic ground state among collinear orders", "method": {"name": "r²SCAN+U (U = 2.7 eV on Mo)", "program": "dft", "known_error": "On oxides and halides with a U in our tests, it told rightly whether a magnet has a net moment or is an antiferromagnet in 158 of 184, missed measured ordered moments by 0.3 μB on average, and gave an order to 10 of 11 that really have none. Its competing phases and elements may have used any of our builds. Put on one zero, their energies agreed within 0.13 meV per atom in nine of ten, but about one magnetic run in fifty ended in another state."}, "notes": ["The moments are spins alone, and a site's is that within a sphere whose radius is about 0.4 of its atom's shortest bond. That holds only a third to three quarters of a 4d or 5d ion's spin.", "A label such as F3 counts that element's sites, in the structure's order.", "The values with spin–orbit coupling rest on a further run, with no atom moved and the spins started along c. All the others leave it out.", "The gap in r²SCAN+U may be too narrow, but a U on Mo or W can also open a gap in a crystal that is really a metal."], "caution": "Some of these results are doubtful; see the notes after them.", "structure": {"cell": {"a": 8.08, "b": 7.815, "c": 10.868}, "sites": [["Cs", "4e", 0, 0.25, 0.6508], ["Sn", "4c", 0.25, 0.25, 0.25], ["Mo", "4a", 0, 0, 0], ["F", "4e", 0, 0.25, 0.3553], ["F", "4e", 0, 0.25, 1.0614], ["F", "16j", 0.1787, -0.0211, 0.1333]], "relaxed_in": "r²SCAN+U (U = 2.7 eV on Mo)", "starting_structure": "a calculated one from the Alexandria database"}, "values": {"magnetic_order": "antiferromagnetic", "kind_of_order_is_decided_in_this_method": true, "net_moment_μB_per_formula_unit": 0.0, "site_moments_μB": {"Mo": [1.72, -1.72], "F3": [0.03, -0.03]}, "with_spin_orbit": {"sizes_of_spin_moments_μB": {"Mo": 1.72}}, "without_it_on_the_same_k_points": {"sizes_of_spin_moments_μB": {"Mo": 1.72}}, "list_of_orders": [{"order": "the ground state's order (spins opposed in all of the Mo–Mo pairs at 3.91 Å and none at 6.77 Å)", "energy_meV_per_magnetic_atom": -0.7}, {"order": "spins opposed in all of the Mo–Mo pairs at 3.91 Å and half at 6.77 Å", "energy_meV_per_magnetic_atom": -0.5}, {"order": "spins opposed in none of the Mo–Mo pairs at 3.91 Å and all at 6.77 Å", "energy_meV_per_magnetic_atom": -0.4}, {"order": "spins opposed in half of the Mo–Mo pairs at 3.91 Å and half at 6.77 Å", "energy_meV_per_magnetic_atom": -0.3}, {"order": "parallel spins", "energy_meV_per_magnetic_atom": 0}]}, "ground_state": {"method": "r²SCAN+U", "program": "dft", "energy_above_hull_meV_per_atom": 58}, "notes_on_the_results": {"notes": ["By their coarse meshes of k-points, the list's energies can be several meV off.", "The lowest orders that were compared lie within 1 meV per magnetic atom of each other, so in this method the crystal would order only below about 10 K, if at all, unless other pairs of spins couple more strongly.", "The crystal's relaxation moved far from the starting structure.", "Spins are opposed in all of the Mo–Mo pairs at 3.91 Å. The spins form alternating (010) layers, 3.9 Å apart. The pairs that F bridges at over 140° are Mo–F–Mo at 3.91 Å (142°), all opposed.", "This is the lowest state found from eight collinear starts. The list's distances and energies, per Mo, are from rougher runs with fewer k-points, on the structure relaxed from parallel spins. With the full k-points, and relaxed only where that promised a gain, this state lies 0.7 meV per Mo below parallel spins. Relaxing this order promised next to no gain, so its structure is the one to which the parallel start relaxed. The list leaves out further states, from −0.3 up."]}}